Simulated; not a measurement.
{"formula": "Ca2IrP2", "space_group": "C2/m", "property": "band gap", "method": {"name": "HSE06, without phonons or spin–orbit coupling, but for the values that name the coupling", "program": "dft", "known_error": "In our tests HSE06 closed several narrow gaps, of up to 0.3 eV, and an optical one of 0.75 eV. A zero can also be false where the real crystal has a lower symmetry."}, "structure": {"cell": {"a": 10.952, "b": 3.884, "c": 10.43, "beta": 110.36}, "sites": [["Ca", "4i", 0.0915, 0, 0.4052], ["Ca", "4i", 0.3023, 0, 0.8566], ["Ir", "4i", 0.4293, 0, 0.1808], ["P", "4i", 0.0353, 0, 0.9125], ["P", "4i", 0.3457, 0, 0.357]], "relaxed_in": "r²SCAN", "starting_structure": "a calculated one from the Alexandria database"}, "values": {"band_gap_eV": 0.0, "band_gap_with_spin_orbit_eV": 0.0}, "ground_state": {"method": "r²SCAN", "program": "dft", "energy_above_hull_meV_per_atom": 88, "band_gap_eV": 0.0, "band_gap_with_spin_orbit_eV": 0.0, "magnetic_order": "none"}, "notes_on_the_results": {"notes": ["When HSE06 is made self-consistent with spin–orbit coupling, there is still no gap."]}, "run_times": {"this_property": ["HSE06 single point with band energies (10 atoms, 100 k-points, bands at 10 k-points): 18 s on 16 vCPUs (AMD EPYC).", "r²SCAN+SOC single point with band energies (10 atoms, 162 k-points, with a search for the band edges over many further k-points): 15 s on 16 vCPUs (AMD EPYC).", "HSE06+SOC single point with band energies (10 atoms, 100 k-points, bands at 5 k-points): 3.9 min on 32 vCPUs (Intel Xeon).", "Together these used 2.2 vCPU-hours."]}}